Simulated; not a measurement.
{"formula": "Nb2In5", "space_group": "P4/mbm", "property": "relaxed structure and formation energy", "method": {"name": "r²SCAN", "program": "dft", "known_error": "On alloys and other crystals with few anions or none in our tests, it missed measured formation enthalpies by 0.05 eV per atom and volumes by 1.5% on average. Its competing phases and elements may have used any of our builds. Put on one zero, their energies agreed within 0.13 meV per atom in nine of ten, but about one magnetic run in fifty ended in another state."}, "notes": ["A learned potential took the relaxation's first steps, and DFT finished it. No distortion of lower symmetry was looked for, except any that an order of spins or orbitals brings, so the crystal may be unstable against one.", "The hull is built from a list of measured and predicted phases of these elements, in the same method. Most of those were relaxed by a learned potential and then loosely by DFT, which in a few left the potential's cell as it was.", "In our tests the cohesive energies of 22 transition metals missed by 0.4 eV per atom on average, and a compound carries its elements' errors in proportion.", "The states at the Fermi level are averaged over about 0.1 eV.", "A label such as In1 counts that element's sites, in the structure's order.", "The formation energy is relative to bcc Nb and tetragonal In.", "Our list of phases has no other structure of this formula, so none was compared."], "structure": {"cell": {"a": 10.093, "c": 2.975}, "sites": [["Nb", "4g", 0.1796, 0.6796, 0], ["In", "2c", 0, 0.5, 0.5], ["In", "8j", 0.0619, 0.2074, 0.5]], "relaxed_in": "r²SCAN", "before_relaxation": {"source": "a guess, made by putting other elements into another crystal's structure, and relaxing or resizing it with learned potentials", "space_group": "P4/mbm", "cell": {"a": 10.109, "c": 2.961}, "sites": [["Nb", "4g", 0.1787, 0.6787, 0], ["In", "2c", 0, 0.5, 0.5], ["In", "8j", 0.0627, 0.2075, 0.5]]}}, "values": {"formation_energy_eV_per_atom": -0.135, "energy_above_hull_meV_per_atom": 0, "cohesive_energy_eV_per_atom": 3.69, "band_gap_eV": 0.0, "states_at_fermi_level_per_eV_per_atom": 0.46, "unenhanced_sommerfeld_coefficient_mJ_per_K2_per_mol_of_atoms": 1.09, "density_g_per_cm3": 8.33, "volume_Å3_per_atom": 21.65, "magnetic_order": "none", "dimensions_of_bonding": 3, "is_polar": false, "nearest_neighbours_Å": {"Nb–In": 2.96, "In–In": 2.98}, "neighbours": {"Nb": "10 In (2 at 2.96, 4 at 3.02 and 4 at 3.07 Å) and 2 Nb at 2.98 Å", "In1": "4 Nb at 2.96 Å and 6 In (2 at 2.98 and 4 at 3.02 Å)", "In2": "6 In at 2.98 to 3.29 Å and 4 Nb (2 at 3.02 and 2 at 3.07 Å)"}, "lowest_mixture_of_other_formulas": [{"formula": "NbIn2", "space_group": "Cmmm", "share_of_atoms": 0.857, "formation_energy_eV_per_atom": -0.092, "structure_is_from": "Alexandria"}, {"formula": "In", "share_of_atoms": 0.143}], "energy_above_that_mixture_meV_per_atom": -56}, "notes_on_the_results": {"notes": ["The relaxed crystal is itself among the listed phases, one built by analogy with a form of V₂Ga₅.", "No lower state came from starting with parallel or opposed spins."]}, "run_times": {"relaxation_and_ground_state": ["The learned potential PET-MAD, first guess at the structure, which DFT may not use (14 atoms): 11 s on 4 vCPUs (Intel Xeon).", "r²SCAN single point, 8 runs (14 atoms): from 16 s (108 k-points, light settings) to 90 s (108 k-points, spin-polarised, light settings) on 4 vCPUs (Intel Xeon), summing to 5.4 min.", "r²SCAN single point, 3 runs (28 atoms, spin-polarised, light settings): from 11 s (54 k-points) to 17 s (81 k-points) on 16 vCPUs (Intel Xeon), summing to 41 s.", "r²SCAN relaxation (14 atoms, 126 k-points, 6 steps): 20 s on 16 vCPUs (Intel Xeon).", "r²SCAN single point with band energies (14 atoms, 144 k-points, bands at 108 k-points): 15 s on 16 vCPUs (Intel Xeon).", "Together these used 43 vCPU-minutes."]}}